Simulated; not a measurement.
{"series": "Guests put into the same voids of amorphous Ta₄₀W₃₅Si₂₅, in which only the guest changes", "guest": "La", "host": "amorphous Ta₄₀W₃₅Si₂₅", "what": "One extra La atom, put in turn into each cell's roomiest void and the roomiest that lies 4.5 Å or more from that, and the lowest way that was found out of the place in which it comes to rest. That can be the site of a host atom, which it has pushed away. These are single hops, often uphill or with neighbours moving too, and not a path across the film.", "method": "Plane-wave PAW DFT in our DFT code, in neutral cells at the host's own lattice, with a Gaussian smearing of 0.1 eV and no vibrational terms. r²SCAN relaxed the atoms to about 0.025 eV/Å, and ran climbing-image elastic bands to 0.06, at the one k-point (¼, ¼, ¼) and without the program's default test that a top has only one unstable direction. Its energies are single points with a search for lower electronic states, on a shifted 2×2×2 mesh, with a smooth cutoff centred on 510 eV, and are extrapolated to no smearing. PBEsol and RPBE have the same structures, scaled to the host's volume in that functional, with no relaxation or search of their own, so a very low barrier can come out negative. They start from r²SCAN's state, or for a foreign guest from V to Ni afresh, with a moment on it.", "search": "The learned potential PET-MAD-S 1.6 let the guest fall, up to six times, to any lower state that it found within 2 Å or behind a barrier under 0.3 eV. It then pulled it in up to 16 directions until it rested in a well 2 Å or more away, and relaxed up to six of those paths. r²SCAN ran up to four of the lowest. From r²SCAN's start, another learned potential then made bands to up to 32 points around the guest, and r²SCAN ran up to three of the lowest. Where r²SCAN met a lower start, both searches proposed again from there, for up to six rounds in all. r²SCAN's lowest band from the last start that moves the guest 1.8 Å or more is given, with any that ends in a well preferred.", "definitions": "The solution energy is the cell's with the guest, less the host's and that of an atom of the guest's element. Where the host relaxed to a lower state once the guest was taken out, that state is the reference (host_settled_by_eV). The barrier is the path's top over its start, and the top over the element is the sum of those two. Any settling of the glass along the path counts in its top and end. An element's reference is its crystal, relaxed in each functional: double hexagonal close-packed La. A rate is (kT/h) exp(−barrier/kT), with that prefactor assumed, for a guest that is already at the start. It ignores the hop back, and so is no rate of diffusion. Neighbours lie within 0.45 Å of the sum of the two covalent radii. Charges and volumes are Bader's, and are null where the program warned of unstable basins at or beside the guest, and for Be, whose charges proved erratic. Moments are Hirshfeld's, and in a host that is otherwise no magnet a small one on the cell alone may be an artefact. atoms_near lists those within 3.6 Å of the guest, by their x, y and z from it in Å. band is at the one k-point, and gives each image's distance of the guest from its start in Å, and its energy in eV. Of the other bands, an unfinished one was usually stopped as too high, so its top is no saddle, and one to no well ends under 0.05 eV below its top. band's_warnings are the program's own codes. estimated_change_at_a_relaxed_volume_eV comes from the pressures and the bulk modulus, and isn't included in any value.", "lab_check": "This missed its check. It rests on three loose measurements of Cu's activation energy, with a mark of 25% on average. The last probably includes the energy of solution, and our mean top over the element is 58% under it. We found no value that we could use for amorphous Ta–N, Ta–Si–N, Ti–Si–N, W–N or a carbide. In 32 scored cases in metallic glasses the same barrier was on average 53% off, and too low in all. So these single hops' barriers and rates shouldn't be taken for those of long-range diffusion. No solution energy was checked.", "known_errors": "Sites differ, so in nitrides and carbides a case's mean solution energy has a standard error of about 0.24 eV (34% of its typical size), and its mean barrier one of 0.23 eV (18%). In other hosts those are 0.16 eV (26%) and 0.18 eV (16%). A missed path leaves a barrier too high, and a missed site leaves a solution energy too high and usually its barrier too low. A settling of the glass that no run exposed counts as binding, and leaves a solution energy too low. The later rounds of the search lowered the first round's top by over 0.1 eV in 161 of 791 voids. In 5% of hops the motion across the top is chiefly the host's, so the barrier of the guest's own step may differ. In 15 cases, a search twice as hard from another seed moved 90 solution energies by a mean of 0.24 eV (31% of their mean size): 22 down and 14 up by over 0.1 eV, and at worst by 2.0. It moved 88 barriers by a mean of 0.29 eV (22% of their mean size): 22 down and 24 up by over 0.1 eV, and at worst by 2.5. It moved those 15 cases' mean barriers by a mean of 0.16 eV (12% of their mean size). Going from the one k-point to the mesh moved 1309 barriers of voids and vacancies by a mean of 0.05 eV (5% of their mean size), and a 3×3×3 mesh then moved 16 voids' barriers by a mean of 0.02 eV (1% of their mean size). VASP's r²SCAN, on the same structures, differed from 23 barriers by a mean of 0.005 eV (0.5% of their mean size). The test of a top's order left 13 voids' barriers unchanged, 12 of them in metallic glasses. Three more, in trial cells of nitrides, gave no comparison, as the repeat found a lower start. No larger cell was tried.", "the_host": {"cells": "3 periodic cells with no surface, chosen from four or five for a low energy and no strong Bragg peak, though so small a cell can be partly ordered or demixed. Learned potentials quenched them from the melt (NEP89, under 1 GPa, at about 4 and 60 K/ps). The learned PET-MAD-S 1.6 annealed each briefly and kept whichever of 570 or more local disturbances, swaps of unlike atoms among them, lowered it, and r²SCAN relaxed it to about zero stress. Such a glass can still settle further, and a deposited film can be more porous, less pure or crystalline.", "atoms_in_a_cell": {"Si": 25, "Ta": 40, "W": 35}, "in_r²SCAN_without_spin": {"density_g_cm3": 14.7, "one_cell's_rough_bulk_modulus_GPa": 240, "states_at_the_Fermi_level_per_eV_and_atom": 0.52, "mean_Bader_charges_e": {"Si": -0.92, "Ta": 0.78, "W": -0.23}}}, "over_the_voids": {"solution_energy_eV": {"count": 6, "mean": {"r²SCAN": 3.0, "PBEsol": 2.66, "RPBE": 2.74}, "r²SCAN's_range": [1.33, 4.79], "r²SCAN's_standard_error": 0.46, "methods'_agreement_beyond_0.05_eV": {"on_each_member's_sign": {"agree": 6, "disagree": 0}, "on_each_pair's_order": {"agree": 13, "disagree": 1, "too_close_to_tell": 1}}}, "barrier_eV": {"count": 5, "mean": {"r²SCAN": 3.09, "PBEsol": 3.06, "RPBE": 2.95}, "r²SCAN's_range": [0.95, 5.57], "r²SCAN's_standard_error": 0.94, "methods'_agreement_beyond_0.05_eV": {"on_each_member's_sign": {"agree": 5, "disagree": 0}, "on_each_pair's_order": {"agree": 10, "disagree": 0}}}, "top_over_the_element_eV": {"count": 5, "mean": {"r²SCAN": 6.43, "PBEsol": 5.98, "RPBE": 6.03}, "r²SCAN's_range": [4.22, 8.32], "r²SCAN's_standard_error": 0.8, "methods'_agreement_beyond_0.05_eV": {"on_each_member's_sign": {"agree": 5, "disagree": 0}, "on_each_pair's_order": {"agree": 8, "disagree": 0, "too_close_to_tell": 2}}}}, "voids": [{"cell": 1, "took_the_site_of_a_host_atom": "Si", "solution_energy_eV": {"r²SCAN": 3.18, "PBEsol": 2.86, "RPBE": 3.02}, "barrier_eV": {"r²SCAN": 2.41, "PBEsol": 2.43, "RPBE": 2.27}, "top_over_the_element_eV": {"r²SCAN": 5.59, "PBEsol": 5.3, "RPBE": 5.29}, "end_over_start_eV": {"r²SCAN": -0.96, "PBEsol": -0.76, "RPBE": -0.82}, "log10_of_the_hop's_rate_per_s": {"100 °C": {"r²SCAN": -19.7, "PBEsol": -20.0, "RPBE": -17.8, "spread": 2.2}, "400 °C": {"r²SCAN": -4.9, "PBEsol": -5.1, "RPBE": -3.9, "spread": 1.2}}, "in_r²SCAN": {"start's_distance_from_the_void_Å": 1.3, "at_the_start": {"neighbours": {"Si": {"count": 2, "shortest_Å": 3.07, "mean_Å": 3.18}, "Ta": {"count": 8, "shortest_Å": 2.72, "mean_Å": 3.21}, "W": {"count": 5, "shortest_Å": 2.75, "mean_Å": 3.22}}, "charge_e": 0.62, "volume_Å³": 19.5, "moment_μB": 0.0, "atoms_near": "Ta -2.07 1.75 -0.25; W 0.53 -0.01 2.70; Ta 1.71 -2.11 0.54; W -1.27 -0.65 -2.60; Si -0.85 -2.90 -0.56; W -2.83 -1.31 -0.53; Ta -0.13 1.91 -2.55; Ta 3.14 0.60 0.23; Ta 0.46 2.76 1.57; Ta 2.14 -0.13 -2.45; Si -1.98 -0.72 2.53; Ta -0.84 -2.75 2.10; W -1.81 1.73 2.56"}, "host_atoms_displaced_over_1_Å_at_the_start": {"Si": 2}, "rise_in_the_cell's_pressure_on_insertion_GPa": 4.05, "estimated_change_at_a_relaxed_volume_eV": {"solution_energy": -0.34, "barrier": -0.29}, "at_the_top": {"neighbours": {"Si": {"count": 5, "shortest_Å": 2.78, "mean_Å": 3.15}, "Ta": {"count": 6, "shortest_Å": 2.62, "mean_Å": 3.2}, "W": {"count": 5, "shortest_Å": 3.04, "mean_Å": 3.56}}, "charge_e": null, "moment_μB": 0.0, "atoms_near": "Ta 2.38 0.87 0.68; Si -2.55 -1.08 -0.28; Ta -0.74 -0.44 2.70; Ta 1.16 -0.03 -2.67; W -2.68 1.37 -0.41; Si 1.39 -2.36 -1.41; Si -1.41 1.85 2.07; W -1.04 1.89 -2.49; Si 2.68 -1.87 0.92; Si -0.91 -2.85 1.61; Ta -1.10 -3.11 -1.02; Ta -2.22 -0.57 -2.71"}, "moving_most_across_the_top": "Si, 3.1 Å from the guest", "at_the_end": {"neighbours": {"Si": {"count": 5, "shortest_Å": 2.72, "mean_Å": 3.08}, "Ta": {"count": 6, "shortest_Å": 2.73, "mean_Å": 3.28}, "W": {"count": 8, "shortest_Å": 3.19, "mean_Å": 3.74}}, "charge_e": 1.01, "volume_Å³": 20.2, "moment_μB": 0.0}, "jump_Å": 3.02, "neighbours_left_behind": 7, "other_atoms_that_moved_over_1_Å": ["Si 4.0", "Si 2.1", "Ta 1.5", "Si 1.0", "W 1.0"], "band": [[0.0, 0.0], [0.2, 0.13], [0.4, 1.13], [0.7, 1.35], [1.1, 1.43], [2.0, 2.13], [2.5, 2.4], [2.8, 1.71], [3.1, 0.71], [3.2, -0.65], [3.0, -1.0]], "moved_with_spin": false, "rise_in_the_cell's_pressure_from_start_to_top_GPa": 1.44}}, {"cell": 1, "no_barrier": "The search confirmed no path to another well. That sets no bound on its barrier.", "solution_energy_eV": {"r²SCAN": 1.33, "PBEsol": 1.29, "RPBE": 1.08}, "in_r²SCAN": {"start's_distance_from_the_void_Å": 2.2, "at_the_start": {"neighbours": {"Si": {"count": 6, "shortest_Å": 2.97, "mean_Å": 3.21}, "Ta": {"count": 8, "shortest_Å": 2.97, "mean_Å": 3.58}, "W": {"count": 4, "shortest_Å": 2.86, "mean_Å": 3.16}}, "charge_e": 1.17, "volume_Å³": 19.8, "moment_μB": 0.0, "atoms_near": "W 1.53 0.16 -2.42; Si -2.62 0.23 -1.39; Ta 2.83 0.13 0.91; Si -0.29 -1.95 -2.30; W -1.07 -1.87 2.23; Si -2.53 -1.81 0.30; W -0.35 0.56 3.06; Si 2.70 -1.56 -1.04; Si 1.51 2.12 2.02; Ta -2.99 0.67 1.38; Ta -1.07 0.27 -3.31; Si 1.60 -1.35 2.85; Ta 2.14 2.77 -0.50; W -0.98 2.91 1.79; Ta -2.32 2.67 -0.58"}, "host_atoms_displaced_over_1_Å_at_the_start": {"Si": 2, "Ta": 3, "W": 2}, "rise_in_the_cell's_pressure_on_insertion_GPa": 5.19, "estimated_change_at_a_relaxed_volume_eV": {"solution_energy": -0.57}}}, {"cell": 2, "took_the_site_of_a_host_atom": "Si", "solution_energy_eV": {"r²SCAN": 4.79, "PBEsol": 4.39, "RPBE": 4.5}, "barrier_eV": {"r²SCAN": 0.95, "PBEsol": 0.86, "RPBE": 1.01}, "top_over_the_element_eV": {"r²SCAN": 5.74, "PBEsol": 5.26, "RPBE": 5.51}, "end_over_start_eV": {"r²SCAN": 0.76, "PBEsol": 0.72, "RPBE": 0.91}, "log10_of_the_hop's_rate_per_s": {"100 °C": {"r²SCAN": 0.1, "PBEsol": 1.2, "RPBE": -0.8, "spread": 2.0}, "400 °C": {"r²SCAN": 6.1, "PBEsol": 6.7, "RPBE": 5.6, "spread": 1.1}}, "in_r²SCAN": {"start's_distance_from_the_void_Å": 1.2, "at_the_start": {"neighbours": {"Si": {"count": 2, "shortest_Å": 2.81, "mean_Å": 2.9}, "Ta": {"count": 8, "shortest_Å": 2.71, "mean_Å": 3.2}, "W": {"count": 4, "shortest_Å": 2.58, "mean_Å": 3.19}}, "charge_e": 0.53, "volume_Å³": 19.5, "moment_μB": 0.0, "atoms_near": "W 0.01 2.07 1.53; Ta -0.61 -0.21 -2.63; Si -1.36 -0.15 2.45; Ta 1.44 -2.15 -1.16; Ta 2.04 0.08 1.99; Si 0.35 2.21 -2.00; W -1.20 -2.73 -0.86; Ta -3.05 -0.46 -1.08; Ta -2.01 2.40 -0.99; Ta -0.25 -2.71 1.96; W -2.87 1.36 1.21"}, "host_atoms_displaced_over_1_Å_at_the_start": {"Si": 1, "Ta": 1}, "rise_in_the_cell's_pressure_on_insertion_GPa": 4.44, "estimated_change_at_a_relaxed_volume_eV": {"solution_energy": -0.41, "barrier": 0.08}, "at_the_top": {"neighbours": {"Si": {"count": 4, "shortest_Å": 2.69, "mean_Å": 3.17}, "Ta": {"count": 7, "shortest_Å": 2.51, "mean_Å": 3.36}, "W": {"count": 6, "shortest_Å": 2.67, "mean_Å": 3.13}}, "charge_e": 0.4, "volume_Å³": 18.4, "moment_μB": 0.0, "atoms_near": "Ta 1.63 0.14 -1.90; Ta 0.09 -1.32 2.24; W -1.81 0.90 1.74; Si -1.39 1.24 -1.94; W 2.65 -0.36 0.82; Si -2.42 -1.58 0.83; W 1.19 1.99 2.02; Ta -0.38 -3.07 -0.54; W -1.30 3.01 0.11; W 0.67 2.77 -1.65; Ta -2.34 -1.33 -2.01; Si 0.03 -1.85 -2.94; Si 1.80 -2.85 0.92"}, "moving_most_across_the_top": "the guest", "at_the_end": {"neighbours": {"Si": {"count": 4, "shortest_Å": 2.79, "mean_Å": 3.26}, "Ta": {"count": 6, "shortest_Å": 2.52, "mean_Å": 3.3}, "W": {"count": 7, "shortest_Å": 2.58, "mean_Å": 3.18}}, "charge_e": 0.32, "volume_Å³": 18.5, "moment_μB": 0.0}, "jump_Å": 2.24, "neighbours_left_behind": 5, "other_atoms_that_moved_over_1_Å": ["Si 2.2", "Ta 1.5", "W 1.5"], "band": [[0.0, 0.0], [0.2, 0.2], [0.7, 0.57], [1.1, 0.87], [1.3, 0.44], [1.4, -0.01], [1.5, 0.12], [1.7, 0.42], [1.8, 0.86], [2.0, 0.99], [2.2, 0.85]], "band's_warnings": ["neb_end_point"], "other_bands'_tops_eV": ["1.01", "1.20 (unfinished)"], "moved_with_spin": false, "rise_in_the_cell's_pressure_from_start_to_top_GPa": -0.44}}, {"cell": 2, "took_the_site_of_a_host_atom": "W", "solution_energy_eV": {"r²SCAN": 3.26, "PBEsol": 2.88, "RPBE": 2.86}, "barrier_eV": {"r²SCAN": 5.07, "PBEsol": 4.94, "RPBE": 4.82}, "top_over_the_element_eV": {"r²SCAN": 8.32, "PBEsol": 7.82, "RPBE": 7.68}, "end_over_start_eV": {"r²SCAN": 2.49, "PBEsol": 2.25, "RPBE": 2.33}, "log10_of_the_hop's_rate_per_s": {"100 °C": {"r²SCAN": -55.6, "PBEsol": -53.8, "RPBE": -52.2, "spread": 3.4}, "400 °C": {"r²SCAN": -24.8, "PBEsol": -23.8, "RPBE": -22.9, "spread": 1.9}}, "in_r²SCAN": {"start's_distance_from_the_void_Å": 1.9, "at_the_start": {"neighbours": {"Si": {"count": 6, "shortest_Å": 2.9, "mean_Å": 3.08}, "Ta": {"count": 10, "shortest_Å": 2.81, "mean_Å": 3.46}, "W": {"count": 2, "shortest_Å": 2.96, "mean_Å": 3.4}}, "charge_e": 1.03, "volume_Å³": 19.6, "moment_μB": 0.0, "atoms_near": "Ta 0.31 -2.20 1.73; Si -2.43 1.43 0.68; W 1.70 1.55 -1.86; Si -0.19 -2.17 -2.01; Si -0.81 2.05 -2.02; Si 2.09 2.12 0.77; Ta 1.91 0.16 2.42; Si 2.78 -1.58 0.52; Ta 2.10 -1.13 -2.22; Ta -2.71 -0.05 -1.83; Si -0.54 -0.44 3.26; Ta -0.68 2.19 2.58; Ta -3.09 -0.85 1.63"}, "host_atoms_displaced_over_1_Å_at_the_start": {"Si": 1, "Ta": 2, "W": 2}, "rise_in_the_cell's_pressure_on_insertion_GPa": 5.26, "estimated_change_at_a_relaxed_volume_eV": {"solution_energy": -0.58, "barrier": -0.31}, "at_the_top": {"neighbours": {"Si": {"count": 4, "shortest_Å": 2.73, "mean_Å": 2.98}, "Ta": {"count": 5, "shortest_Å": 2.63, "mean_Å": 3.19}, "W": {"count": 5, "shortest_Å": 2.8, "mean_Å": 3.29}}, "charge_e": 0.68, "volume_Å³": 19.4, "moment_μB": 0.0, "atoms_near": "Ta -0.39 -0.90 -2.44; Si -0.60 -1.44 2.24; Ta -0.26 1.11 2.54; W -0.38 2.04 -1.88; Si 2.35 0.44 1.72; Si 0.26 2.88 0.70; W 2.27 1.94 -0.59; Ta -0.82 -3.01 -0.21; Ta -2.92 -0.47 1.17; W 1.98 -1.95 -1.61; Si -2.71 -1.15 -1.39; W 2.08 0.48 -2.76"}, "moving_most_across_the_top": "the guest", "at_the_end": {"neighbours": {"Si": {"count": 4, "shortest_Å": 2.7, "mean_Å": 3.0}, "Ta": {"count": 5, "shortest_Å": 2.88, "mean_Å": 3.04}, "W": {"count": 7, "shortest_Å": 2.8, "mean_Å": 3.38}}, "charge_e": 0.69, "volume_Å³": 18.6, "moment_μB": 0.0}, "jump_Å": 3.09, "neighbours_left_behind": 10, "other_atoms_that_moved_over_1_Å": ["Ta 2.9", "Si 2.7"], "band": [[0.0, 0.0], [0.3, 0.85], [0.5, 2.16], [0.6, 3.24], [0.8, 3.67], [1.1, 4.38], [2.2, 5.16], [2.9, 4.59], [3.0, 4.19], [3.0, 3.17], [3.1, 2.56]], "proposed_paths_that_gave_no_band": 1, "moved_with_spin": false, "rise_in_the_cell's_pressure_from_start_to_top_GPa": 1.27}}, {"cell": 3, "doubts": ["Some of these results are doubtful; see the notes after them."], "solution_energy_eV": {"r²SCAN": 2.75, "PBEsol": 2.24, "RPBE": 2.67}, "barrier_eV": {"r²SCAN": 1.47, "PBEsol": 1.54, "RPBE": 1.36}, "top_over_the_element_eV": {"r²SCAN": 4.22, "PBEsol": 3.78, "RPBE": 4.03}, "end_over_start_eV": {"r²SCAN": 0.79, "PBEsol": 0.82, "RPBE": 0.69}, "log10_of_the_hop's_rate_per_s": {"100 °C": {"r²SCAN": -7.0, "PBEsol": -7.9, "RPBE": -5.5, "spread": 2.4}, "400 °C": {"r²SCAN": 2.1, "PBEsol": 1.6, "RPBE": 3.0, "spread": 1.4}}, "host_settled_by_eV": {"r²SCAN": 0.33}, "in_r²SCAN": {"start's_distance_from_the_void_Å": 2.0, "at_the_start": {"neighbours": {"Si": {"count": 4, "shortest_Å": 2.96, "mean_Å": 3.22}, "Ta": {"count": 9, "shortest_Å": 2.67, "mean_Å": 3.49}, "W": {"count": 5, "shortest_Å": 2.78, "mean_Å": 3.45}}, "charge_e": 0.74, "volume_Å³": 20.3, "moment_μB": 0.0, "atoms_near": "Ta 0.81 2.07 -1.47; W 2.54 -0.48 1.03; Ta 0.00 -1.13 2.69; Si -2.69 -1.08 -0.62; Ta -0.62 -2.94 -0.17; Si 0.70 2.80 1.24; Ta -2.79 1.11 1.06; W -2.08 1.41 -2.01; Si 1.00 -2.07 -2.37; W 2.87 -0.29 -1.87; Si -1.50 3.12 -0.30; Ta 0.03 0.06 -3.52"}, "host_atoms_displaced_over_1_Å_at_the_start": {"Si": 1, "Ta": 3}, "rise_in_the_cell's_pressure_on_insertion_GPa": 3.3, "estimated_change_at_a_relaxed_volume_eV": {"solution_energy": -0.28, "barrier": -0.1}, "at_the_top": {"neighbours": {"Si": {"count": 4, "shortest_Å": 2.89, "mean_Å": 3.02}, "Ta": {"count": 9, "shortest_Å": 2.68, "mean_Å": 3.41}, "W": {"count": 5, "shortest_Å": 3.48, "mean_Å": 3.63}}, "charge_e": 0.91, "volume_Å³": 19.7, "moment_μB": 0.0, "atoms_near": "Ta -2.30 1.16 -0.72; Ta 1.52 -1.85 1.60; Si -0.56 -1.35 -2.50; Si -0.43 -0.63 2.91; Si 2.31 1.95 0.02; Ta 2.07 0.46 -2.17; Ta 0.76 1.76 2.46; Si -0.28 2.80 -1.48; Ta -1.45 -2.69 1.32; Ta 1.73 -2.49 -1.48; W -0.48 1.13 -3.25; W -1.44 3.21 0.60"}, "moving_most_across_the_top": "Si, 6.3 Å from the guest", "at_the_end": {"neighbours": {"Si": {"count": 4, "shortest_Å": 2.85, "mean_Å": 3.08}, "Ta": {"count": 9, "shortest_Å": 2.79, "mean_Å": 3.31}, "W": {"count": 4, "shortest_Å": 3.34, "mean_Å": 3.53}}, "charge_e": 0.97, "volume_Å³": 19.9, "moment_μB": 0.0}, "jump_Å": 2.48, "neighbours_left_behind": 8, "other_atoms_that_moved_over_1_Å": ["Ta 2.0", "Ta 1.5", "Si 1.3", "Si 1.3", "Ta 1.3", "Ta 1.2", "Ta 1.2", "Si 1.2", "Ta 1.1"], "band": [[0.0, 0.0], [0.2, 0.07], [0.5, 0.27], [1.1, 0.59], [1.5, 0.93], [1.7, 1.0], [1.9, 1.45], [2.1, 1.51], [2.2, 1.4], [2.4, 1.23], [2.5, 1.0]], "moved_with_spin": false, "rise_in_the_cell's_pressure_from_start_to_top_GPa": 0.58}, "notes_on_the_results": {"doubts": ["The host settled by 0.3 eV around this guest, so its cell is no longer quite the one that other guests met."]}}, {"cell": 3, "took_the_site_of_a_host_atom": "Ta", "solution_energy_eV": {"r²SCAN": 2.69, "PBEsol": 2.26, "RPBE": 2.34}, "barrier_eV": {"r²SCAN": 5.57, "PBEsol": 5.49, "RPBE": 5.3}, "top_over_the_element_eV": {"r²SCAN": 8.25, "PBEsol": 7.76, "RPBE": 7.64}, "end_over_start_eV": {"r²SCAN": 2.76, "PBEsol": 2.72, "RPBE": 2.61}, "log10_of_the_hop's_rate_per_s": {"100 °C": {"r²SCAN": -62.3, "PBEsol": -61.3, "RPBE": -58.7, "spread": 3.6}, "400 °C": {"r²SCAN": -28.5, "PBEsol": -28.0, "RPBE": -26.5, "spread": 2.0}}, "in_r²SCAN": {"start's_distance_from_the_void_Å": 2.0, "at_the_start": {"neighbours": {"Si": {"count": 5, "shortest_Å": 2.79, "mean_Å": 2.98}, "Ta": {"count": 9, "shortest_Å": 3.1, "mean_Å": 3.51}, "W": {"count": 4, "shortest_Å": 2.99, "mean_Å": 3.3}}, "charge_e": 1.09, "volume_Å³": 19.1, "moment_μB": 0.0, "atoms_near": "Si 2.49 0.21 1.24; Si -1.82 -0.91 -2.11; Si -0.73 -1.57 2.41; W -0.04 2.95 -0.49; Si 2.27 2.04 -0.37; W -2.70 -0.15 1.51; Ta -2.48 1.48 -1.13; Si -1.58 2.25 1.46; Ta 0.02 -2.91 -1.46; W 0.64 -0.88 -3.11; Ta 1.48 -2.57 1.49; Ta 2.92 -1.52 -0.73; Ta 1.12 2.34 2.17; Ta -2.10 -2.71 0.40"}, "host_atoms_displaced_over_1_Å_at_the_start": {"Ta": 2, "W": 4}, "rise_in_the_cell's_pressure_on_insertion_GPa": 4.87, "estimated_change_at_a_relaxed_volume_eV": {"solution_energy": -0.51, "barrier": -0.41}, "at_the_top": {"neighbours": {"Si": {"count": 4, "shortest_Å": 2.68, "mean_Å": 2.79}, "Ta": {"count": 8, "shortest_Å": 2.9, "mean_Å": 3.59}, "W": {"count": 3, "shortest_Å": 2.84, "mean_Å": 3.27}}, "charge_e": 0.91, "volume_Å³": 20.0, "moment_μB": 0.0, "atoms_near": "Si 2.52 -0.93 0.11; Si -2.11 1.74 0.12; Si -0.86 -2.37 1.26; W -0.23 2.07 -1.93; Ta 2.39 1.37 -0.89; Si 1.18 -0.01 -2.68; Ta -1.12 -0.24 2.72; W -2.83 -0.89 0.25; Ta 1.64 -1.21 2.56"}, "moving_most_across_the_top": "the guest", "at_the_end": {"neighbours": {"Si": {"count": 5, "shortest_Å": 2.8, "mean_Å": 3.02}, "Ta": {"count": 6, "shortest_Å": 2.84, "mean_Å": 3.27}, "W": {"count": 5, "shortest_Å": 3.0, "mean_Å": 3.44}}, "charge_e": 0.99, "volume_Å³": 19.3, "moment_μB": 0.0}, "jump_Å": 2.95, "neighbours_left_behind": 10, "other_atoms_that_moved_over_1_Å": ["Ta 2.8", "Si 2.7"], "band": [[0.0, 0.0], [0.1, 0.28], [0.2, 1.75], [0.3, 3.19], [0.4, 4.04], [0.8, 4.88], [1.5, 5.56], [2.0, 5.19], [2.7, 3.97], [2.9, 3.19], [3.0, 2.9]], "moved_with_spin": false, "rise_in_the_cell's_pressure_from_start_to_top_GPa": 1.68}}], "run_times": ["a search for paths on the learned potential PET-MAD-S 1.6 (101 atoms): 3,108 s on 16 vCPUs (Intel Xeon).", "r²SCAN relaxations and elastic bands in our DFT code, for a guest in a void, 7 runs (101 atoms): 13 to 146 s each on one H100.", "searches for saddles and their ends with a learned potential, and not DFT, 6 runs (101 atoms): 2 to 14 s each on one shared H100.", "searches for lower electronic states, and single points in r²SCAN, PBEsol and RPBE, in our DFT code, 8 runs (100 to 101 atoms): 42 to 125 s each on one H100.", "a search for paths on the learned potential PET-MAD-S 1.6, 2 runs (101 atoms): 429 to 1,074 s each on 4 vCPUs (AMD EPYC).", "r²SCAN relaxation of an element's crystal in our DFT code (4 atoms): 338 s on 8 vCPUs (AMD EPYC).", "PBEsol relaxation of an element's crystal in our DFT code (4 atoms): 19 s on 8 vCPUs (AMD EPYC).", "RPBE relaxation of an element's crystal in our DFT code (4 atoms): 20 s on 8 vCPUs (AMD EPYC).", "searches for lower electronic states, and single points in r²SCAN, PBEsol and RPBE, in our DFT code, 2 runs (100 atoms): 38 to 43 s each on one H200."]}